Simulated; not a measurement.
{"subject": "A step of wet etching: the Si–H bond of Si(AsH₂)(SiH₃)(OH)–H, attacked in water by HO₂⁻, as an oxidant, with 3 further water molecules", "context": "The cluster is a free molecule that stands for one site of silicon with arsenic, with no lattice to hold it. The etchant is met in the SC-1 clean. Clusters and etchants are crossed systematically, so this needn't be a workable etch, and one step's rate isn't a film's etch rate.", "cluster_smiles": "O[Si:1]([SiH3])([AsH2])[H:2]", "etchant_smiles": "[O-:3][OH:4]", "numbered_atoms": "1 is the centre, 2 leaves it, and 3 or an atom like it attacks, and parts from 4. Protons on N, O, S and halogens are free to move, so the names are of the starting forms.", "total_charge": -1, "method": {"search": "A learned potential (OrbMol-v2), with a correction for the solvent that we fitted to DFT, searched at random for the complexes, intermediates and saddles, with protons passing directly or by way of the other molecules. It kept only paths on which the named etchant breaks the named bond, though a water may bind the centre too, and which leave the cluster's other bonds whole. So an attack by another of the molecules, on another bond or on a capping group may be faster. Most of that search ran on a quicker network that we taught to copy the potential, which then refined the lowest. All structures are closed shells, so no path by way of radicals, or of the solid's own electrons and holes, was searched.", "structures_and_vibrations": "B3LYP-D4 in PySCF, in a C-PCM continuum of water with SMD's radii (but at least 2 Å for metals), then converged the lowest candidates, followed each saddle downhill to both its ends by relaxations in short steps, and gave the vibrations, by differences of its forces. Its basis is def2-SVP on H to F, and def2-TZVP on heavier atoms without the main groups' f functions, with diffuse functions on N, chalcogens and halogens. Every structure, vibration and energy here is from DFT or beyond. ", "energies": "Final energies are single points by PySCF, in the def2-TZVPD basis with density fitting, in SMD's continuum of water at 25 °C, with SMD18's radii for Br and I and at least 2 Å for each metal. Elements past Kr have def2's scalar-relativistic core potentials, and there is no other relativity, no spin–orbit coupling and no counterpoise correction. The second continuum is C-PCM, with 1.2 times the van der Waals radii (1.32 Å for H, and at least 2.4 Å for metals) and no surface tensions. The values in a vacuum are on the same structures. There most ions with two or more negative charges don't bind their last electrons, which only the basis holds in. CCSD(T) is a composite estimate of its basis limit in a vacuum, with ωB97M-V's solvation energy added: Hartree–Fock in quadruple zeta, MP2's correlation extrapolated from triple and quadruple zeta (both by PySCF), and Psi4's DLPNO-CCSD(T) less its local MP2 in triple zeta, with its normal cut-offs, but for a tight one on pairs and looser ones on triples. The bases are jun-cc-pV(n+d)Z for H, B to F and Al to Cl, cc-pwCVnZ for the d block, and aug-cc-pwCVnZ less its highest diffuse shell for the heavier p block, with core potentials from Cu on. The d block's outer cores and the heavier p block's d shells are correlated, and other cores are frozen. On 14 small reactions of ours, the local approximation was 0.014 eV (0.6% of their mean size) from canonical CCSD(T) on average, and at most 0.04 eV (3%), and bound every complex a little too weakly.", "charges_and_bond_orders": "Charges, Wiberg's bond orders (both in intrinsic atomic orbitals) and frontier levels are ωB97M-V's in SMD. Atoms are numbered by their lines in that point's own structure, and angles are in degrees.", "free_energies": "A free energy adds to each method's energy the zero-point and thermal terms of a rigid rotor and harmonic oscillator, with Grimme's free-rotor entropy for soft modes, at 1 mol/L. Each state is the lowest arrangement that was found for it, with no symmetry number or entropy of conformers, so values are for one bond. Changes of conformer and of hydrogen bonds, the moves of protons away from an intermediate's centre or within the reactants' and products' complexes, and a metal's uptake of water are all taken to be fast.", "barriers_and_rates": "The barrier is the largest rise in free energy along the path, from the separate reactants, their complex, or any intermediate that is reached before that rise's top. B3LYP-D4, with estimated thermal terms, judges which minima off the path are so reached. But where such a minimum seemed deep enough to raise the barrier, and its way in lay within about 30 kJ/mol of that top, ωB97M-V at 25 °C settles it for all methods. Every method's barrier is along the path that is lowest by ωB97M-V, which needn't be its own lowest. Rates are Eyring's, with no tunnelling or recrossing. The continuum is that of pure water at 25 °C at every temperature, which is a rough stand-in for a hot or concentrated bath, and its own entropy is counted in the energy. Bringing molecules together costs a gas's entropy here, so a barrier from the separate reactants probably grows too fast with temperature, by roughly 15 kJ/mol in 100 K, and these rates give no reliable activation energy."}, "known_errors": "These calculations missed their check against measurements, in every method. On 31 measured rates of molecules in water, ωB97M-V's barriers are 13 kJ/mol (17%) off on average, which is over a hundredfold in rate. It orders 49 of 53 clearly different pairs of molecules' rates rightly, but its differences are about as far off as the measured ones are large. Against 19 etch rates of Si, Ge and their compounds, each taken as one site's barrier, it's 27 kJ/mol (30%) off, and orders only 16 of 21 clear pairs rightly, so it doesn't predict selectivities. Its 22 activation energies are 30 kJ/mol (51%) too low on average. No molecule tested an oxidation, fluoride's attack on Si, or any bond of Si or Ge but Si–O, and nothing tested HfO₂, ZrO₂, a low-k film or any III–V compound but AlN. For Si–Si and Si–H bonds, ωB97M-V's barriers are 4 kJ/mol (5%) off on average against five etch rates of silicon, in baths with no oxidant. In our oxidations by peroxides, ωB97M-V is on average 14 kJ/mol (about 12% of the barrier) above CCSD(T) at 100 highest saddles whose O–O is over 1.7 Å, by up to 49, but on average level with it at 292 shorter ones. So a barrier with a long O–O is probably too high, and its choice between two mechanisms with unlike O–O lengths is unreliable. The products' complex is the lowest oxidised form that was found, which may lie further steps beyond the last saddle. In our own tests, three new searches in place of the one, with an earlier and less thorough way of following them up, moved 102 barriers by 4 kJ/mol (6%) on average, 13 of them by over 10, and by at most 26. Converging and vibrating the structures again in a triple-zeta basis on every atom moved 21 smaller cases' barriers by 1.2 kJ/mol (1.4%) on average, and by at most 4. The forces leave out the grid's response. Adding it, on a finer grid, moved 34 structures' free energies by 0.3 kJ/mol on average (0.4% of a typical barrier), and by at most 3.", "separate_reactants": {"about": "The zero of every level is the cluster alone at 1 mol/L, and the etchant together with its waters at 1 mol/L, each in the continuum. The etchant's waters are arranged as in a further search, for forms with fewer hydrogen bonds, whose softer vibrations lower the free energy. ", "cluster": {"centre": "Si2", "centre's_charge": 0.81, "centre's_neighbours": [{"atoms": "Si2–H6", "group": "H, which leaves", "length_ang": 1.491, "bond_order": 0.89, "charge": -0.17}, {"atoms": "Si2–O1", "group": "OH", "length_ang": 1.672, "bond_order": 0.74, "charge": -0.91, "hydrogen_bonds_accepted": 0, "angle_from_the_leaving_atom": 110}, {"atoms": "Si2–Si3", "group": "SiH₃", "length_ang": 2.342, "bond_order": 0.97, "charge": 0.37, "angle_from_the_leaving_atom": 111}, {"atoms": "Si2–As4", "group": "AsH₂", "length_ang": 2.384, "bond_order": 0.96, "charge": -0.08, "angle_from_the_leaving_atom": 106}], "highest_filled_eV": -8.838, "lowest_empty_eV": 0.883}, "etchant_with_its_waters": {"molecules": "HO₂⁻ + 3 H₂O", "highest_filled_eV": -8.871, "imaginary_modes_counted_as_real_per_cm": ["54i"]}}, "mechanism": "oxidation in several steps", "lowest_path_found": [{"point": "the reactants' complex", "molecules": "AsSi₂H₆O⁻ + H₂O₂ + 3 H₂O", "free_energy_at_25_C_kJ_per_mol": {"ωB97M-V": 1.9, "PBE0-D3(BJ)": -3.1, "r²SCAN-D4": -5.8, "LC-ωPBE-D3(BJ)": 2.6, "ωB97M-V in C-PCM": -5.4}, "energy_without_thermal_terms_by_ωB97M-V_kJ_per_mol": -68.9, "centre": "Si2", "centre's_charge": 0.82, "centre's_neighbours": [{"atoms": "Si2–H5", "group": "H, which leaves", "length_ang": 1.499, "bond_order": 0.87, "charge": -0.19}, {"atoms": "Si2–O1", "group": "O", "length_ang": 1.619, "bond_order": 0.89, "charge": -1.02, "hydrogen_bonds_accepted": 3, "angle_from_the_leaving_atom": 113}, {"atoms": "Si2–Si3", "group": "SiH₃", "length_ang": 2.354, "bond_order": 0.93, "charge": 0.31, "angle_from_the_leaving_atom": 108}, {"atoms": "Si2–As4", "group": "AsH₂", "length_ang": 2.402, "bond_order": 0.9, "charge": -0.14, "angle_from_the_leaving_atom": 104}]}, {"point": "saddle 1", "what": "Between the two ends of its descents, Si2–O7 forms.", "unstable_mode_per_cm": "79i", "that_mode_mostly_changes": ["Si2–O7"], "free_energy_at_25_C_kJ_per_mol": {"ωB97M-V": 30.4, "PBE0-D3(BJ)": 35.5, "r²SCAN-D4": 27.6, "LC-ωPBE-D3(BJ)": 37.5, "ωB97M-V in C-PCM": 24.5}, "energy_without_thermal_terms_by_ωB97M-V_kJ_per_mol": -48.5, "centre": "Si2", "centre's_charge": 0.82, "centre's_neighbours": [{"atoms": "Si2–H5", "group": "H, which leaves", "length_ang": 1.511, "bond_order": 0.84, "charge": -0.23}, {"atoms": "Si2–O1", "group": "OH", "length_ang": 1.687, "bond_order": 0.72, "charge": -0.89, "hydrogen_bonds_accepted": 1, "angle_from_the_leaving_atom": 96}, {"atoms": "Si2–Si3", "group": "SiH₃", "length_ang": 2.342, "bond_order": 0.94, "charge": 0.34, "angle_from_the_leaving_atom": 106}, {"atoms": "Si2–As4", "group": "AsH₂", "length_ang": 2.391, "bond_order": 0.92, "charge": -0.12, "angle_from_the_leaving_atom": 97}, {"atoms": "Si2–O7", "group": "O(O)", "length_ang": 2.319, "bond_order": 0.18, "charge": -0.54, "hydrogen_bonds_accepted": 2, "angle_from_the_leaving_atom": 176}]}, {"point": "intermediate 1", "what": "an adduct", "molecules": "AsSi₂H₈O₃⁻ + 3 H₂O", "free_energy_at_25_C_kJ_per_mol": {"ωB97M-V": 5.8, "PBE0-D3(BJ)": 8.8, "r²SCAN-D4": -0.6, "LC-ωPBE-D3(BJ)": 17.9, "ωB97M-V in C-PCM": -8.5}, "energy_without_thermal_terms_by_ωB97M-V_kJ_per_mol": -75.9, "centre": "Si2", "centre's_charge": 1.0, "centre's_neighbours": [{"atoms": "Si2–H5", "group": "H, which leaves", "length_ang": 1.491, "bond_order": 0.86, "charge": -0.2}, {"atoms": "Si2–O1", "group": "OH", "length_ang": 1.703, "bond_order": 0.67, "charge": -0.88, "hydrogen_bonds_accepted": 1, "angle_from_the_leaving_atom": 117}, {"atoms": "Si2–Si3", "group": "SiH₃", "length_ang": 2.358, "bond_order": 0.9, "charge": 0.29, "angle_from_the_leaving_atom": 121}, {"atoms": "Si2–As4", "group": "AsH₂", "length_ang": 2.638, "bond_order": 0.6, "charge": -0.38, "angle_from_the_leaving_atom": 87}, {"atoms": "Si2–O6", "group": "O(O)", "length_ang": 1.8, "bond_order": 0.49, "charge": -0.56, "hydrogen_bonds_accepted": 1, "angle_from_the_leaving_atom": 94}]}, {"point": "saddle 2", "what": "Between the two ends of its descents, H5–O6 forms, Si2–H5 breaks and O6–O7 breaks.", "unstable_mode_per_cm": "645i", "that_mode_mostly_changes": ["H5–O6", "O6–O7"], "free_energy_at_25_C_kJ_per_mol": {"ωB97M-V": 77.5, "PBE0-D3(BJ)": 60.8, "r²SCAN-D4": 25.4, "LC-ωPBE-D3(BJ)": 102.8, "ωB97M-V in C-PCM": 64.4}, "energy_without_thermal_terms_by_ωB97M-V_kJ_per_mol": 5.1, "centre": "Si2", "centre's_charge": 1.04, "centre's_neighbours": [{"atoms": "Si2–H5", "group": "H, which leaves", "length_ang": 1.575, "bond_order": 0.59, "charge": -0.12}, {"atoms": "Si2–O1", "group": "OH", "length_ang": 1.684, "bond_order": 0.69, "charge": -0.91, "hydrogen_bonds_accepted": 1, "angle_from_the_leaving_atom": 128}, {"atoms": "Si2–Si3", "group": "SiH₃", "length_ang": 2.353, "bond_order": 0.9, "charge": 0.27, "angle_from_the_leaving_atom": 117}, {"atoms": "Si2–As4", "group": "AsH₂", "length_ang": 2.494, "bond_order": 0.73, "charge": -0.24, "angle_from_the_leaving_atom": 87}, {"atoms": "Si2–O6", "group": "O(O)", "length_ang": 1.746, "bond_order": 0.57, "charge": -0.59, "hydrogen_bonds_accepted": 0, "angle_from_the_leaving_atom": 62}], "other_changing_bonds": [{"atoms": "H5–O6", "length_ang": 1.709, "bond_order": 0.21}, {"atoms": "O6–O7", "length_ang": 1.732, "bond_order": 0.68}]}, {"point": "the products' complex", "molecules": "AsSi₂H₆O₂⁻ + 4 H₂O", "free_energy_at_25_C_kJ_per_mol": {"ωB97M-V": -438.8, "PBE0-D3(BJ)": -436.3, "r²SCAN-D4": -440.8, "LC-ωPBE-D3(BJ)": -438.7, "ωB97M-V in C-PCM": -442.8}, "energy_without_thermal_terms_by_ωB97M-V_kJ_per_mol": -511.4, "centre": "Si2", "centre's_charge": 1.18, "centre's_neighbours": [{"atoms": "Si2–H5", "group": "H(O), which leaves", "length_ang": 3.895, "bond_order": 0, "charge": 0.4}, {"atoms": "Si2–O1", "group": "OH", "length_ang": 1.668, "bond_order": 0.74, "charge": -0.94, "hydrogen_bonds_accepted": 0}, {"atoms": "Si2–Si3", "group": "SiH₃", "length_ang": 2.355, "bond_order": 0.9, "charge": 0.29}, {"atoms": "Si2–As4", "group": "AsH₂", "length_ang": 2.403, "bond_order": 0.84, "charge": -0.19}, {"atoms": "Si2–O7", "group": "O", "length_ang": 1.607, "bond_order": 0.91, "charge": -1.03, "hydrogen_bonds_accepted": 3}]}], "barrier": {"at_25_C_kJ_per_mol": {"ωB97M-V": 77.5, "PBE0-D3(BJ)": 64.0, "r²SCAN-D4": 33.5, "LC-ωPBE-D3(BJ)": 102.8, "ωB97M-V in C-PCM": 72.9}, "range_over_the_methods_kJ_per_mol": 69.3, "that_range_as_percent_of_ωB97M-V's_barrier": 89, "by_ωB97M-V_it_runs": "from the separate reactants to saddle 2", "its_parts_by_ωB97M-V_kJ_per_mol": {"energy_in_a_vacuum": -80.2, "the_continuum": 85.3, "zero_point_energy": 9.7, "thermal_enthalpy": -4.5, "minus_T_times_entropy": 67.2}, "the_same_rise_by_the_structures'_B3LYP-D4_kJ_per_mol": 67.8}, "rates": [{"celsius": 25, "barrier_by_ωB97M-V_kJ_per_mol": 77.5, "log10_of_the_rate_per_second_with_1_mol_per_L_of_etchant": {"ωB97M-V": -0.8, "PBE0-D3(BJ)": 1.6, "r²SCAN-D4": 6.9, "LC-ωPBE-D3(BJ)": -5.2, "ωB97M-V in C-PCM": 0.0}, "log10_of_the_dilute_rate_constant_from_the_separate_reactants_by_ωB97M-V_L_per_mol_s": -0.8}, {"celsius": 80, "barrier_by_ωB97M-V_kJ_per_mol": 89.2, "log10_of_the_rate_per_second_with_1_mol_per_L_of_etchant": {"ωB97M-V": -0.3, "PBE0-D3(BJ)": 2.1, "r²SCAN-D4": 7.0, "LC-ωPBE-D3(BJ)": -4.1, "ωB97M-V in C-PCM": 1.6}}], "net_reaction": {"about": "That bond's reaction with the neutral reagent, between separate molecules in the continuum with no explicit water, each at 1 mol/L but for water, which is pure. The path's own products may differ from these, as by taking up water. Against eight measured equilibria, ωB97M-V's net reactions are 28 kJ/mol (109%) too favourable for the four in which HF replaces a borate's OH, and 6 (47%) off on average for the rest.", "smiles": "OO + O[SiH]([SiH3])[AsH2] >> O + O[Si](O)([SiH3])[AsH2]", "free_energy_at_25_C_kJ_per_mol": {"ωB97M-V": -436.1, "PBE0-D3(BJ)": -428.6, "r²SCAN-D4": -432.2, "LC-ωPBE-D3(BJ)": -436.6, "CCSD(T)": -446.7, "ωB97M-V in C-PCM": -433.9}, "energy_without_thermal_terms_by_ωB97M-V_kJ_per_mol": -453.3}, "starts_in_the_search": 8562, "series": ["Si(SiH₃)(OH)R–H, in which what changes is the group R on the centre", "Si(AsH₂)(SiH₃)(OH)–H with each etchant"], "structures_ang": {"the separate cluster": ["O 1.870 1.050 0.002", "Si 0.377 0.521 -0.535", "Si -0.984 0.382 1.365", "As 0.596 -1.559 -1.680", "H 2.586 1.131 -0.648", "H -0.181 1.488 -1.523", "H -1.106 1.683 2.079", "H -0.428 -0.624 2.308", "H -2.342 -0.058 0.949", "H -0.911 -1.631 -1.917", "H 0.523 -2.383 -0.398"], "the reactants' complex": ["O -0.802 -0.196 -0.281", "Si -0.143 -0.975 0.976", "Si -1.059 -0.279 3.030", "As 2.232 -0.620 1.027", "H -0.296 -2.463 0.878", "O -0.627 -1.273 -2.617", "O 0.717 -1.807 -2.574", "O 0.587 1.890 -1.138", "O -2.967 1.290 0.145", "O 2.127 0.478 -2.869", "H -0.731 -0.866 -1.687", "H -2.528 -0.512 3.144", "H -0.410 -0.993 4.168", "H -0.827 1.179 3.232", "H 2.116 0.776 1.635", "H 2.397 -1.288 2.392", "H 1.275 -0.997 -2.735", "H 1.106 2.205 -0.383", "H 0.043 1.126 -0.777", "H -3.660 0.686 0.449", "H -2.172 0.705 -0.016", "H 2.017 0.875 -3.746", "H 1.605 1.059 -2.254"], "saddle 1": ["O -0.981 -1.542 1.242", "Si -0.516 -1.469 -0.378", "Si 1.730 -1.945 -0.839", "As -1.574 0.118 -1.821", "H -1.293 -2.683 -0.831", "O 0.929 0.299 1.790", "O 0.541 0.448 0.388", "O -3.069 0.353 1.822", "O -1.306 2.319 0.837", "O 2.418 1.968 -0.722", "H -0.403 -0.975 1.796", "H 2.253 -1.050 -1.906", "H 2.578 -1.740 0.372", "H 1.980 -3.346 -1.295", "H -1.365 -0.779 -3.040", "H -0.342 0.963 -2.114", "H 1.706 1.398 -0.309", "H -2.491 -0.415 1.645", "H -2.527 1.109 1.501", "H -1.655 2.589 -0.025", "H -0.603 1.638 0.618", "H 2.187 2.872 -0.466", "H 1.803 -0.129 1.736"], "intermediate 1": ["O 1.177 0.593 -0.613", "Si 0.189 1.314 0.573", "Si -0.305 0.223 2.603", "As 2.271 2.361 1.808", "H -0.256 2.715 0.325", "O -1.299 0.589 -0.134", "O -1.627 1.111 -1.462", "O -0.663 -0.716 -3.258", "O 0.751 -2.047 -1.299", "O -1.801 -2.087 -0.161", "H 2.115 0.807 -0.499", "H -1.463 -0.719 2.641", "H 0.889 -0.550 3.052", "H -0.563 1.257 3.646", "H 2.841 2.992 0.534", "H 3.236 1.174 1.737", "H -1.256 0.425 -2.079", "H -1.384 -1.274 -3.588", "H -0.132 -1.306 -2.667", "H -0.084 -2.245 -0.818", "H 0.985 -1.140 -0.989", "H -1.939 -2.371 0.755", "H -1.682 -1.104 -0.107"], "saddle 2": ["O -0.483 -0.187 1.516", "Si -0.131 -1.390 0.392", "Si 1.762 -0.969 -0.941", "As 0.923 -2.856 2.112", "H -1.009 -2.639 0.004", "O -1.448 -1.161 -0.732", "O -1.712 0.438 -1.344", "O -2.737 1.307 0.938", "O 1.093 2.148 1.237", "O 0.104 2.462 -1.374", "H -1.295 0.355 1.355", "H 1.557 -0.079 -2.122", "H 2.262 -2.269 -1.476", "H 2.875 -0.384 -0.141", "H 2.220 -2.057 2.262", "H 1.541 -3.820 1.101", "H -2.189 0.190 -2.152", "H -2.544 2.252 1.027", "H -2.508 1.083 -0.004", "H 0.797 2.318 0.315", "H 0.633 1.312 1.463", "H 0.802 2.257 -2.014", "H -0.515 1.689 -1.422"], "the products' complex": ["O -0.901 0.644 1.814", "Si 0.007 -0.295 0.778", "Si -0.314 -2.501 1.538", "As 2.289 0.396 1.082", "H -2.582 -2.111 -1.497", "O -0.843 3.275 1.025", "O -0.372 -0.110 -0.773", "O -0.915 2.353 -1.540", "O -1.747 -2.031 -1.980", "O 1.657 -0.200 -2.531", "H -1.252 -1.297 -1.511", "H -1.731 -2.958 1.443", "H 0.103 -2.655 2.961", "H 0.510 -3.448 0.735", "H 2.865 -0.818 0.358", "H 2.437 -0.248 2.458", "H -0.833 3.059 0.056", "H -0.702 1.401 -1.287", "H -0.179 2.634 -2.104", "H -0.891 1.616 1.622", "H 0.027 3.662 1.205", "H 2.457 -0.190 -1.984", "H 0.911 -0.179 -1.869"]}, "run_times": ["search by a learned potential (OrbMol-v2) plus a model of solvation, 4 runs (11 to 23 atoms): 32 to 1,453 s each on 16 vCPUs (AMD EPYC).", "convergence of saddles, with the descents to their ends, by B3LYP-D4 in C-PCM water, in PySCF, 2 runs (23 atoms): 634 to 662 s each on 8 vCPUs (AMD EPYC).", "relaxation of the lowest candidates by B3LYP-D4 in C-PCM water, in PySCF, 3 runs (23 atoms): 349 to 511 s each on 8 vCPUs (AMD EPYC).", "vibrations by B3LYP-D4 in C-PCM water, in PySCF, 5 runs (23 atoms): 488 to 632 s each on 16 vCPUs (AMD EPYC, Intel Xeon).", "relaxation of the lowest candidates by B3LYP-D4 in C-PCM water, in PySCF, 5 runs (3 to 12 atoms): 17 to 147 s each on 4 vCPUs (AMD EPYC).", "vibrations by B3LYP-D4 in C-PCM water, in PySCF, 5 runs (3 to 12 atoms): 7 to 216 s each on 4 vCPUs (AMD EPYC).", "search by a learned potential (OrbMol-v2) plus a model of solvation, 2 runs (3 to 4 atoms): 10 to 60 s each on 4 vCPUs (AMD EPYC).", "def2-TZVPD single points in PySCF, in four functionals in SMD water, and in ωB97M-V also in C-PCM and a vacuum, 10 runs (3 to 23 atoms): 18 to 688 s each on 4 vCPUs (AMD EPYC, Intel Xeon)."]}